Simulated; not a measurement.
{"formula": "Sb3O7F", "space_group": "Cmmm", "property": "relaxed structure and formation energy", "method": {"name": "r²SCAN", "program": "our DFT code", "known_error": "On oxides and halides in our tests, it missed measured formation enthalpies by 0.07 eV per atom and volumes by 1% on average. Its competing phases and elements may have used any of our builds. Put on one zero, their energies agreed within 0.13 meV per atom in nine of ten, but about one magnetic run in fifty ended in another state."}, "notes": ["A learned potential took the relaxation's first steps, and DFT finished it. No distortion of lower symmetry was looked for, except any that an order of spins or orbitals brings, so the crystal may be unstable against one.", "The values with spin–orbit coupling rest on a further run, with no atom moved. All the others leave it out. In our tests on six compounds, our DFT code and VASP differed by 0.01 eV per atom on average in the coupling's effect on the formation energy.", "The hull is built from a list of measured and predicted phases of these elements, in the same method. Most of those were relaxed by a learned potential and then loosely by DFT, which in a few left the potential's cell as it was.", "A label such as Sb1 counts that element's sites, in the structure's order.", "The formation energy is relative to rhombohedral Sb, O₂ molecules and F₂ molecules.", "Our list of phases has no other structure of this formula, so none was compared.", "The relaxed crystal is itself among the listed phases, one from the Materials Project."], "caution": "Some of these results are doubtful; see the notes after them.", "structure": {"cell": {"a": 6.398, "b": 10.831, "c": 3.777}, "sites": [["Sb", "2a", 0, 0, 0], ["Sb", "4i", 0, 0.3041, 0], ["O", "2d", 0, 0, 0.5], ["O", "4j", 0, 0.3184, 0.5], ["O", "8p", 0.1907, 0.1465, 0], ["F", "2b", 0.5, 0, 0]], "relaxed_in": "r²SCAN", "before_relaxation": {"source": "a calculated one from the Materials Project", "space_group": "Cmmm", "cell": {"a": 6.489, "b": 10.997, "c": 3.835}, "sites": [["Sb", "2a", 0, 0, 0], ["Sb", "4i", 0, 0.3038, 0], ["O", "2d", 0, 0, 0.5], ["O", "4j", 0, 0.3142, 0.5], ["O", "8p", 0.1908, 0.1467, 0], ["F", "2b", 0.5, 0, 0]]}}, "values": {"formation_energy_eV_per_atom": -1.49, "energy_above_hull_meV_per_atom": 39, "cohesive_energy_eV_per_atom": 4.07, "band_gap_eV": 0.08, "gap_is_direct": false, "least_direct_gap_eV": 0.86, "density_g_per_cm3": 6.3, "volume_Å3_per_atom": 11.9, "magnetic_order": "none", "formation_energy_with_spin_orbit_eV_per_atom": -1.478, "band_gap_with_spin_orbit_eV": 0.09, "least_direct_gap_with_spin_orbit_eV": 0.86, "dimensions_of_bonding": 3, "is_polar": false, "nearest_neighbours_Å": {"Sb–O": 1.89, "Sb–F": 2.12}, "neighbours": {"Sb1": "6 O (2 at 1.89 and 4 at 2.00 Å) [SbO₆ octahedron, angles 75 to 105°]", "Sb2": "6 O (2 at 1.89, 2 at 2.05 and 2 at 2.10 Å) and 1 F at 2.12 Å [SbO₆F pentagonal bipyramid]", "O1": "2 Sb at 1.89 Å (180° apart)", "O2": "2 Sb at 1.89 Å (171° apart)", "O3": "3 Sb (1 at 2.00, 1 at 2.05 and 1 at 2.10 Å)", "F": "2 Sb at 2.12 Å (180° apart)"}, "shortest_distances_of_other_pairs_Å": {"Sb–Sb": 3.29}, "lowest_mixture_of_other_formulas": [{"formula": "Sb2O5", "space_group": "C2/c", "share_of_atoms": 0.636, "formation_energy_eV_per_atom": -1.415}, {"formula": "SbO2F", "space_group": "P2_1/c", "share_of_atoms": 0.364, "formation_energy_eV_per_atom": -1.728, "structure_is_from": "our own calculations"}], "energy_above_that_mixture_meV_per_atom": 39}, "notes_on_the_results": {"notes": ["With a gap as narrow as this crystal's, r²SCAN can put the wrong valley lowest, as it does in Ge.", "Through its 6 O, Sb1 shares edges with 2 Sb, and corners with 6 Sb (Sb–O–Sb 143 to 180°). Through its 6 O and 1 F, Sb2 shares edges with 3 Sb, and corners with 5 Sb.", "No moments survive from a start with parallel spins.", "The band gap is indirect, from a point near k = (0.35, 0, 0.5) to Γ. The least direct gap lies at Γ. Here k is in the reciprocal axes of the conventional cell.", "In r²SCAN, a gap as narrow as this crystal's is often half the real one, or less."]}, "run_times": {"relaxation_and_ground_state": ["Our DFT code, r²SCAN single point, 5 runs (11 atoms): from 7 s (144 k-points, light settings) to 19 s (704 k-points) on 4 vCPUs (AMD EPYC), summing to 66 s.", "Our DFT code, r²SCAN relaxation (11 atoms, 300 k-points, 6 steps): 8 s on 16 vCPUs (AMD EPYC).", "Our DFT code, r²SCAN single point with band energies (11 atoms, 336 k-points, bands at 282 k-points): 9 s on 16 vCPUs (AMD EPYC).", "Our DFT code, r²SCAN single point with band energies (11 atoms, 336 k-points, bands at 23 k-points): 14 s on 4 vCPUs (AMD EPYC).", "Our DFT code, r²SCAN+SOC single point with band energies (11 atoms, 224 k-points, bands at 10 k-points): 10 s on 16 vCPUs (AMD EPYC).", "Together these used 13 vCPU-minutes."]}}